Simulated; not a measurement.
{"formula": "Ag6SeS2", "space_group": "C2/m", "property": "electric field gradients and quadrupole couplings", "method": {"name": "r²SCAN", "program": "dft", "known_error": "In our tests on 74 crystals, 83 quadrupole couplings of various elements lay typically 10% from the measured ones, and within 25% four times in five, though small ones can be far off."}, "notes": ["The gradients are for atoms at rest. Vzz is the tensor's principal value of largest size. A coupling is the size of eQVzz/h, for the isotope's tabulated quadrupole moment Q (Stone, IAEA, INDC(NDS)-0833, 2021). A site's number counts its element's sites in the structure's order.", "The remaining notes are on the crystal's structure and ground state.", "r²SCAN puts Cu's and Ag's filled d levels too high, so such a compound's gap is typically 0.6 to 1.1 eV too narrow, and can close."], "caution": "Some of these results are doubtful; see the notes after them.", "values": {"sites": {"Ag1": {"Vzz_1e21_V_per_m2": 10.8, "asymmetry": 0.86}, "Ag2": {"Vzz_1e21_V_per_m2": -12.0, "asymmetry": 0.75}, "Ag3": {"Vzz_1e21_V_per_m2": 12.8, "asymmetry": 0.39}, "Se": {"Vzz_1e21_V_per_m2": -22.2, "asymmetry": 0.51}, "S": {"Vzz_1e21_V_per_m2": 4.98, "asymmetry": 0.91, "Vzz_axis": "at 52° to its shortest bond (to Ag)", "isotope": "33S", "quadrupole_coupling_size_MHz": 8.35, "highest_NQR_line_MHz": 4.71}}}, "structure": {"cell": {"a": 13.289, "b": 4.308, "c": 8.274, "beta": 116.99}, "sites": [["Ag", "4i", 0.0519, 0, 0.3371], ["Ag", "4i", 0.2924, 0, 0.4231], ["Ag", "4i", 0.3646, 0, 0.8428], ["Se", "2a", 0, 0, 0], ["S", "4i", 0.1536, 0, 0.6705]], "relaxed_in": "r²SCAN", "starting_structure": "a calculated one from the Alexandria database"}, "ground_state": {"method": "r²SCAN", "program": "dft", "energy_above_hull_meV_per_atom": 82, "magnetic_order": "none"}, "notes_on_the_results": {"notes": ["By Löwdin's projections, S's p orbital along the axis of Vzz holds 1.57 electrons, and the two across it 1.67 each on average. These counts move charge from anions to cations, so they compare only between sites with like neighbours, and to about 0.03 electron. In our tests an imbalance of under 0.2 electron followed the gradient poorly.", "Where the asymmetry is near 1, Vzz's sign and axis say little."]}, "run_times": {"this_property": ["r²SCAN single point with electric field gradients (9 atoms, 189 k-points): 19 s on 4 vCPUs (AMD EPYC).", "r²SCAN single point (9 atoms, 189 k-points): 27 s on 4 vCPUs (AMD EPYC).", "Together these used 3.1 vCPU-minutes."]}}